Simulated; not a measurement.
{"formula": "Na2Li2B2O5", "space_group": "Cmcm", "property": "surface energy and band edges", "of": {"face": "(0 0 1)", "termination": "half a plane of NaO, with B at 1.31 Å beneath it as cut"}, "method": {"name": "r²SCAN on a slab, with HSE06 for the band edges that are marked so", "program": "dft", "known_error": "In our tests on ten faces, ionisation energies were on average 0.4 eV off in HSE06 and 0.8 in r²SCAN, and up to 1.1 and 1.7 too low (MgO), and seven faces' affinities 0.3 and 0.4 eV off on average, and up to 0.9 and 1.2; the surface energy is untested."}, "notes": ["The band edges are the crystal's own, and leave out the face's states in the gap.", "The cut leaves half of one plane on each side, and a face that ends in a whole plane can have very different values.", "The cut breaks 12.2 Na–O (2.38 Å) and 6.1 B–O (1.42 Å) bonds per nm², for the two new faces together.", "The slab is bare and stoichiometric. A learned potential (PET-OMat) chose its cut and starting positions, from which r²SCAN relaxed it, with its middle held. A reconstruction may have been missed.", "The remaining notes are on the crystal's structure and ground state.", "The gap in r²SCAN is typically 20 to 30% too narrow, by our tests."], "caution": "Some of these results are doubtful; see the notes after them.", "structure": {"cell": {"a": 3.275, "b": 9.978, "c": 13.365}, "sites": [["Na", "4a", 0, 0, 0], ["Na", "4c", 0, 0.1235, 0.25], ["Li", "8f", 0, 0.2899, 0.5688], ["B", "8f", 0, 0.4105, 0.1523], ["O", "4c", 0, 0.3552, 0.25], ["O", "8f", 0, 0.3179, 0.0764], ["O", "8f", 0, 0.4561, 0.6355]], "relaxed_in": "r²SCAN", "starting_structure": "a measured one from the Crystallography Open Database", "slab": {"atoms": 88, "thickness_A": 26.7, "surface_cell": {"a": 5.25, "b": 6.55, "gamma": 108.2}}}, "values": {"surface_energy_J_per_m2": 0.82, "ionisation_energy_eV": 4.79, "electron_affinity_eV": -0.33, "ionisation_energy_hse06_eV": 5.64, "electron_affinity_hse06_eV": -0.62, "filled_surface_states_above_valence_top_eV": 0.26, "tensile_surface_stress_averaged_over_directions_N_per_m": -1.0, "outer_atoms_move_out_from_slab_middle_A": {"Na": -0.35, "O": -0.71}}, "ground_state": {"method": "r²SCAN", "program": "dft", "energy_above_hull_meV_per_atom": 0, "magnetic_order": "none"}, "notes_on_the_results": {"notes": ["Relaxing forms new B–O bonds of 1.46 Å in place of severed ones.", "It moves O atoms by up to 1.8 Å, so the values are of a face that has rearranged, and may no longer end as it was cut.", "The slab's lowest empty level lies 0.7 eV below the crystal's conduction band. It isn't counted as a state of the face, since it is bound by under 0.7 eV, if at all, and so probably spreads into the vacuum.", "Another cut of this face gives 0.79 J/m²."]}, "run_times": {"this_property": ["The learned potential PET-OMat, first guess at the structure, which DFT may not use (22 atoms): 11 s on 4 vCPUs (Intel Xeon).", "The learned potential PET-OMat, screening and relaxations of candidate slabs, 5 runs: from 11 s (at most 128 atoms) to 9.4 min (at most 128 atoms, 12 faces) on 16 vCPUs, summing to 22 min.", "r²SCAN relaxation in a fixed cell, 8 runs (cell with vacuum): from 26 s (44 atoms, 12 k-points, 5 steps) to 1.9 min (132 atoms, 8 k-points, 6 steps) on 16 vCPUs (Intel Xeon), summing to 7.3 min.", "r²SCAN single point, 11 runs: from 8 s (88 atoms, 3 k-points, cell with vacuum) to 91 s (242 atoms, 6 k-points, cell with vacuum) on 16 vCPUs, summing to 6.2 min.", "r²SCAN single point, 4 runs: from 10 s to 39 s (both of those: 44 atoms, 6 k-points, cell with vacuum) on 4 vCPUs, summing to 1.8 min.", "r²SCAN single point with band energies, 4 runs (cell with vacuum): from 62 s (88 atoms, 16 k-points, bands at 29 k-points) to 2.6 min (132 atoms, 8 k-points, bands at 18 k-points) on 16 vCPUs (Intel Xeon), summing to 7.9 min.", "r²SCAN single point with band energies, 2 runs (22 atoms, bands at 1 k-point): 13 s (24 k-points) and 18 s (54 k-points) on 4 vCPUs (Intel Xeon).", "HSE06 single point with band energies (22 atoms, 24 k-points, bands at 1 k-point): 10 s on 16 vCPUs (Intel Xeon).", "HSE06 single point, 4 runs (cell with vacuum): from 26 s (44 atoms, 6 k-points) to 1.7 min (88 atoms, 3 k-points) on 16 vCPUs, summing to 4.1 min.", "Together these used 13 vCPU-hours.", "These runs were for 4 cuts of its faces together."]}}